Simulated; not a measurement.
{"formula": "Y2H4Se", "space_group": "R-3m", "property": "orbital make-up of the electronic states", "method": {"name": "r²SCAN, with Löwdin's projections of the states", "program": "our DFT code", "known_error": "In our tests on 61 crystals, our DFT code and VASP agreed within 0.05 eV on a centre and 1 point on a share nine times in ten, but another choice of orbitals often changes a share by 10 to 60% of itself, and typically moves a centre by 0.1 eV, or by 0.3 for an early metal's d and 0.7 for a metal's p."}, "notes": ["Our DFT code projects the states on free atoms' orbitals, made orthogonal by Löwdin's method, and our own script averages over energy, so counts and shares are approximate.", "A shell's centre is the mean energy of the middle 80% of its filled states, over all its element's atoms, and its marks are the means around their 10% and 90% points. Its count includes its share of the bonds, so a formally empty shell has one too.", "Energies are from the valence-band top, and states are counted down to −12 eV, or −17 for Y 4d and Se 4p. A shell may have gaps between its marks, so its centre is a mean and needn't be a level. Weight in a distant band can pull a mark far out, and the centre too.", "The shares of the highest filled and the lowest empty state are means over any states that are degenerate with them. Those within 0.3 eV can differ, since a flatter band nearby can outweigh that state.", "The rest of the states lies in shells that aren't named, such as most elements' outer s, or in no orbital, as between the atoms. Most metals' empty p shells aren't projected on, so their neighbours' counts and shares take in part of that weight.", "The d shell of Y is wide enough to take in part of the neighbours' states, so its weight in the filled states can be too high.", "These states are calculated without spin–orbit coupling, which would split Se 4p.", "The remaining notes are on the crystal's structure and ground state.", "The gap in r²SCAN is typically 20 to 30% too narrow, by our tests."], "structure": {"cell": {"a": 3.765, "c": 21.513}, "sites": [["Y", "6c", 0, 0, 0.2411], ["H", "6c", 0, 0, 0.1377], ["H", "6c", 0, 0, 0.4337], ["Se", "3a", 0, 0, 0]], "relaxed_in": "r²SCAN", "starting_structure": "a calculated one from the Alexandria database"}, "values": {"filled_shells": {"Y 4d": {"electrons_per_atom": 1.9, "centre_eV": -3.71, "lower_mark_eV": null, "upper_mark_eV": -2.2}, "H 1s": {"electrons_per_atom": 1.2, "centre_eV": -4.04, "lower_mark_eV": -6.1, "upper_mark_eV": -2.2}, "Se 4p": {"electrons_per_atom": 4.6, "centre_eV": -3.11, "lower_mark_eV": -5.0, "upper_mark_eV": -2.0}}, "shares_within_0.3_eV_of_the_valence_band_top_percent": {"H 1s": 82, "Y 4d": 8, "Se 4p": 5, "the rest": 5}, "shares_within_0.3_eV_of_the_conduction_band_bottom_percent": {"Y 4d": 89, "Se 4p": 4, "H 1s": 1, "the rest": 6}, "shares_of_the_highest_filled_state_percent": {"H 1s": 92, "Se 4p": 4, "the rest": 3}, "shares_of_the_lowest_empty_state_percent": {"Y 4d": 93, "Se 4p": 2, "the rest": 5}}, "ground_state": {"method": "r²SCAN", "program": "our DFT code", "energy_above_hull_meV_per_atom": 0, "magnetic_order": "none"}, "notes_on_the_results": {"notes": ["Part of Y 4d lies far down, among the s bands, which pull its lower mark down to −7.0 eV, so that isn't given as a value."]}, "run_times": {"this_property": ["Our DFT code, r²SCAN single point with density of states (7 atoms, 8×8×8 k-mesh, 17×17×17 k-mesh for the density of states): 8 s on 16 vCPUs (AMD EPYC)."]}}